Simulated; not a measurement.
{"formula": "LiSrH3", "space_group": "Pm-3m", "property": "spin–orbit splittings at the band edges", "method": {"name": "r²SCAN with spin–orbit coupling", "program": "dft", "known_error": "In our tests on 11 semiconductors with no atom heavier than tellurium, r²SCAN's split-off energies were typically 5% under the measured ones (in Carrier and Wei, arXiv:cond-mat/0403409), while its gaps are usually too narrow, and its spin splittings have had only one test against measurement (Sakano et al., arXiv:1205.3005)."}, "notes": ["The bands, and so the gap, were made self-consistent with spin–orbit coupling, with no atom moved.", "The crystal has an inversion, which with time reversal keeps every level twofold, so no band's spins are split.", "The remaining notes are on the crystal's structure and ground state.", "The gap in r²SCAN is typically 20 to 30% too narrow, by our tests."], "caution": "The crystal's structure or ground state is in some doubt; see the notes after the results.", "structure": {"cell": {"a": 3.795}, "sites": [["Li", "1a", 0, 0, 0], ["Sr", "1b", 0.5, 0.5, 0.5], ["H", "3d", 0.5, 0, 0]], "relaxed_in": "r²SCAN", "starting_structure": "a calculated one from the Alexandria database"}, "values": {"r²SCAN_gap_without_the_coupling_eV": 2.42, "r²SCAN_gap_with_the_coupling_eV": 2.42, "valence_top_at": "X", "conduction_bottom_at": "M", "valence_spin_splitting_meV": 0, "valence_spin_splitting_coefficient_α_eV_Å": 0, "conduction_spin_splitting_meV": 0, "conduction_spin_splitting_coefficient_α_eV_Å": 0}, "ground_state": {"method": "r²SCAN", "program": "dft", "energy_above_hull_meV_per_atom": 0, "magnetic_order": "none"}, "notes_on_the_results": {"notes": ["Without the coupling, neither edge is a threefold level that lies clear of the other bands, so no split-off energy is given.", "The remaining notes are on the crystal's structure and ground state.", "Learned potentials relaxed some other structures of this formula and put them higher, and DFT didn't calculate them, so one may still be lower."]}, "run_times": {"this_property": ["r²SCAN+SOC single point with band energies (5 atoms, 256 k-points, with a search for the band edges over many further k-points): 5 s on 4 vCPUs (Intel Xeon)."]}}